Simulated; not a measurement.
{"formula": "BeTe", "space_group": "F-43m", "property": "the gap and the moments in a hybrid functional", "method": {"name": "a hybrid functional, starting from the crystal as relaxed in r²SCAN", "program": "dft", "settings": {"hybrid": "r2SCAN0"}, "run_in": "r²SCAN0", "as_run": ["The DFT code calculated the crystal as relaxed in r²SCAN, with no atom moved, in r²SCAN0, which has 25% exact exchange at every range, with the rest of exchange and correlation from r²SCAN."], "in_general": "Bands and any moments are made self-consistent in the hybrid from the ground state's magnetic order, with atoms held and without spin–orbit coupling. The less a crystal screens, the more exact exchange it needs. In our tests against 125 nonmagnetic solids' measured gaps, HSE06 was mostly nearer where PBE0 gave under 5 eV, which averaged 0.5 too wide. PBE0 was nearer above. Beyond 6.5 eV both fell short. The DFT code gives the levels and the moments, and our own scripts find the band edges among them.", "caveats": ["Spin–orbit coupling, which is left out, may narrow this gap. In our tests on 257 tellurides, pooled over methods from PBE and r²SCAN to hybrids and G₀W₀, it took 0.2 eV off the gap in the median, and up to 0.6."]}, "notes": ["The DFT code calculated the crystal as relaxed in r²SCAN, with no atom moved, in r²SCAN0, which has 25% exact exchange at every range, with the rest of exchange and correlation from r²SCAN."], "values": {"band_gap_by_r²SCAN0_in_eV": 3.55}, "structure": {"cell": {"a": 5.658}, "sites": [["Be", "4a", 0, 0, 0], ["Te", "4c", 0.25, 0.25, 0.25]], "relaxed_in": "r²SCAN", "starting_structure": "a calculated one from the Materials Project"}, "notes_on_the_results": {"notes": ["Band gap (r²SCAN0): 3.55 eV, indirect, from Γ to X. The least direct gap is 5.39 eV, at Γ. Spin–orbit coupling, which is left out, may narrow this gap. In our tests on 257 tellurides, pooled over methods from PBE and r²SCAN to hybrids and G₀W₀, it took 0.2 eV off the gap in the median, and up to 0.6. r²SCAN's own gap is 2.37 eV, and its least direct gap is 4.04 eV."]}, "run_times": {"this_calculation": ["r²SCAN0 single point (2 atoms, 6×6×6 k-mesh): 3 s on 16 vCPUs (AMD EPYC)."]}}